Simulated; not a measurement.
{"formula": "Cs6Ho21S34Cl", "space_group": "C2/m", "property": "Bader charges", "method": {"name": "r²SCAN+rVV10, with Bader's analysis of the density", "program": "our DFT code", "known_error": "In our tests on ten compounds of lanthanides with 4f in the core, our DFT code's charge on the lanthanide was 0.03 to 0.08 e higher than VASP's, and no other element's differed by more."}, "notes": ["Sites are numbered by element in the order of the structure's list, and are given only where an element's atoms differ by 0.05 e or more.", "A Bader charge is not an oxidation state: in a salt it's usually smaller, and in an alloy it also counts how the atoms share the space.", "Our own script averages the atoms' charges, and gives any maximum of the density on a bond between two like atoms of a non-metal or metalloid to those atoms.", "The remaining notes are on the crystal's structure and ground state.", "Ho is calculated as trivalent, with its 4f electrons held in the core, so their moment and levels are left out. Its PAW file is pslibrary's, regenerated with an added f projector that was set by agreement with VASP.", "The gap in r²SCAN+rVV10 is usually too narrow, but the 4f levels that are left out, above all Pr's and Tb's, can really lie inside a wide gap, and make the real one narrower still."], "structure": {"cell": {"a": 17.046, "b": 19.401, "c": 12.917, "beta": 128.68}, "sites": [["Cs", "4i", 0.269, 0, 0.4162], ["Cs", "8j", 0.0719, 0.3773, 0.7294], ["Ho", "2a", 0, 0, 0], ["Ho", "4g", 0, 0.1987, 0], ["Ho", "4g", 0, 0.4004, 0], ["Ho", "4h", 0, 0.1002, 0.5], ["Ho", "4i", 0.2569, 0, 0.7429], ["Ho", "8j", 0.1279, 0.2006, 0.3766], ["Ho", "8j", 0.1368, 0.1019, 0.8933], ["Ho", "8j", 0.2456, 0.2088, 0.7511], ["S", "4i", 0.0736, 0, 0.6922], ["S", "4i", 0.1842, 0, 0.061], ["S", "4i", 0.4417, 0, 0.8194], ["S", "8j", 0.0512, 0.1004, 0.1817], ["S", "8j", 0.0607, 0.1938, 0.6889], ["S", "8j", 0.0699, 0.2972, 0.1862], ["S", "8j", 0.183, 0.1041, 0.5632], ["S", "8j", 0.1841, 0.8015, 0.0631], ["S", "8j", 0.1886, 0.2987, 0.5579], ["S", "8j", 0.1894, 0.3999, 0.0763], ["Cl", "2d", 0, 0.5, 0.5]], "relaxed_in": "r²SCAN+rVV10", "starting_structure": "a measured one from the Crystallography Open Database"}, "values": {"mean_charges_e": {"Cs": 0.84, "Ho": 1.95, "S": -1.33, "Cl": -0.85}, "charges_of_unlike_sites_e": {"S1": -1.38, "S2": -1.32, "S3": -1.31, "S4": -1.34, "S5": -1.34, "S6": -1.34, "S7": -1.34, "S8": -1.29, "S9": -1.31, "S10": -1.34}, "mean_basin_volumes_Å3": {"Cs": 39.2, "Ho": 15.1, "S": 31.6, "Cl": 37.0}}, "ground_state": {"method": "r²SCAN+rVV10", "program": "our DFT code", "energy_above_hull_meV_per_atom": 0, "magnetic_order_without_4f_moments": "none"}, "run_times": {"this_property": ["Our DFT code, r²SCAN+rVV10 single point with Bader charges (62 atoms, 3×3×3 k-mesh): 64 s on 16 vCPUs (AMD EPYC)."]}}